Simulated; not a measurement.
{"molecule": "Mo(O2CH)3", "what": "The cross section and rate for the ionisation of tris(formato)molybdenum by electrons, with its polarisability, in the gas", "formula": "C3H3MoO6", "ligands": {"O2CH": "formato"}, "about": "Each species is calculated as one molecule in vacuum, in its lowest form found. Molecules are chosen to fill series, and some have never been made.", "series": ["The ions of M(O2CH)3, in the gas", "The ions of MoX3, in the gas", "The ions of Mo(O2CH)ₙ, in the gas"], "method": {"structure": "The lowest form found of the neutral, a quartet, from starts that the learned potential OrbMol-v2 proposed. It was relaxed in ωB97X-D3(BJ), in PySCF.", "cross_section": "The binary-encounter-Bethe (BEB) model of Kim and Rudd (Phys. Rev. A 50, 3954), a formula with no fitted constant, on the binding and kinetic energies of Hartree–Fock orbitals from PySCF 2.15.1. Those are in def2-TZVP. The level with the largest share (94%) of the orbital that ωB97X-D3(BJ)'s ion lacks is moved to ωB97M-V's vertical ionisation energy, as is any that lies above that, and the others keep Hartree–Fock's energies, which are often too deep. The rates depend strongly on those levels, so they're rougher than the peak. It's the total over all the ions that a collision gives, but leaves out excitation followed by autoionisation. Orbitals of like energies are listed together. Atoms beyond Ne have that basis uncontracted, and SBKJC core potentials, after Huo and Kim (Chem. Phys. Lett. 319, 576). Ionisation from those cores is left out.", "on_G₀W₀'s_levels": "The same sum, on ωB97X-D3(BJ)'s orbitals in that basis, with their binding energies from PySCF's G₀W₀ (density-fitted, by analytic continuation), and with no level moved. Each estimates a band of the photoelectron spectrum, without spin–orbit coupling, though beyond about 20 eV a real band often breaks up into satellites. Levels that DFT puts deeper than 40 eV only keep DFT's energies, and are marked so. A level's make-up is Löwdin's, in the free atoms' orbitals. Each spin has levels of its own, which only roughly stand for the ion's multiplets.", "dipole_and_polarisability": "ωB97M-V without its VV10 term, in PySCF, with all electrons in x2c-TZVPPall and diffuse functions. The polarisability is the electronic part alone, from the dipole in small static fields."}, "checks_against_measurements": ["On 1 measured peak cross section of a transition metal's compound, BEB on Hartree–Fock's levels is off by 0.30 Å² (2.0%), but that is too few to judge. BEB on G₀W₀'s levels is off by 9.7%.", "The rates, and the cross sections away from the peak, aren't checked.", "On 23 measured first photoelectron bands of transition metals' compounds (mostly closed shells), G₀W₀ is off by a mean of 0.25 eV (2.6%) and at most 0.7 eV, which passes the limit of 5% that was set beforehand. Their deeper levels aren't checked.", "On 16 measured polarisabilities (of hydrides, halides, three metallocenes and OsO4), ωB97M-V is off by a mean of 0.31 Å³ (3.6%), which passes the limit of 6% that was set beforehand, as do its trends. It had no case like this one, so this counts as unchecked."], "vertical_ionisation_energy_eV": {"ωB97M-V": 8.87, "PBE0-D3(BJ)": 8.78, "r²SCAN-D4": 8.57, "B2GP-PLYP-D3(BJ)": 8.79}, "Hartree–Fock_orbitals_[binding_eV,kinetic_eV,electrons]": [[11.4, 64.0, 1, "moved to the ionisation energy"], [11.7, 64.7, 2], [13.2, 62.3, 4], [13.6, 59.2, 1], [13.7, 63.6, 6], [14.1, 55.2, 1], [14.5, 62.2, 4], [14.9, 52.7, 2], [17.1, 49.3, 2], [17.5, 46.7, 2], [18.0, 46.7, 2], [18.6, 61.6, 2], [19.0, 59.6, 4], [20.0, 54.7, 6], [23.2, 50.0, 6], [36.7, 77.5, 6], [39.9, 68.4, 6], [49.1, 50.4, 3], [54.8, 49.9, 3], [81.1, 33.2, 1], [85.5, 32.7, 1], [310.4, 436.2, 6], [560.1, 794.4, 12]], "BEB_cross_section_Å²": {"10 eV": 0.0611, "12 eV": 0.189, "15 eV": 0.929, "20 eV": 3.47, "30 eV": 8.64, "50 eV": 13.9, "70 eV": 15.9, "100 eV": 16.6, "200 eV": 14.5, "500 eV": 9.17, "1000 eV": 5.73}, "its_peak": {"eV": 98, "Å²": 16.6}, "BEB_rate_coefficient_for_Maxwellian_electrons_m³_per_s": {"kT = 2 eV": {"value": 1.7e-16, "with_the_methods'_highest_and_lowest_ionisation_energies": [1.7e-16, 1.8e-16]}, "kT = 3 eV": {"value": 1.6e-15, "with_the_methods'_highest_and_lowest_ionisation_energies": [1.6e-15, 1.7e-15]}, "kT = 5 eV": {"value": 1.3e-14, "with_the_methods'_highest_and_lowest_ionisation_energies": [1.3e-14, 1.3e-14]}, "kT = 10 eV": {"value": 8.4e-14, "with_the_methods'_highest_and_lowest_ionisation_energies": [8.4e-14, 8.5e-14]}}, "on_G₀W₀'s_levels": {"G₀W₀_levels_[binding_eV,kinetic_eV,electrons,make-up]": [[9.1, 62.1, 3, "79% Mo 4d"], [11.9, 66.6, 6, "97% O 2p"], [12.1, 64.8, 4, "86% O 2p"], [12.3, 61.2, 1, "95% O 2p"], [12.6, 58.5, 1, "84% O 2p"], [12.9, 62.6, 4, "76% O 2p"], [13.4, 54.0, 2, "66% O 2p"], [15.6, 50.9, 2, "63% O 2p, 33% C 2p"], [16.0, 47.4, 4, "60% O 2p, 32% C 2p"], [16.6, 61.5, 2, "74% O 2p"], [17.0, 60.2, 4, "68% O 2p"], [17.6, 57.6, 6, "55% O 2p"], [20.7, 49.1, 4, "23% C 2p, 22% O 2p"], [21.0, 47.3, 2, "25% O 2p, 22% C 2p"], [31.0, 79.0, 6, "68% O 2s, 26% C 2p"], [34.1, 68.9, 6, "53% O 2s, 24% C 2s"], [45.1, 50.2, 3, "97% Mo 4p", "DFT's"], [47.6, 50.0, 3, "98% Mo 4p", "DFT's"], [72.4, 33.3, 1, "98% Mo 4s", "DFT's"], [74.5, 33.1, 1, "98% Mo 4s", "DFT's"], [283.8, 435.5, 6, "99% C 1s", "DFT's"], [523.8, 793.8, 12, "100% O 1s", "DFT's"]], "BEB_cross_section_Å²": {"10 eV": 0.148, "12 eV": 0.5, "15 eV": 2.17, "20 eV": 5.74, "30 eV": 11.8, "50 eV": 17.6, "70 eV": 19.6, "100 eV": 20.1, "200 eV": 17.2, "500 eV": 10.7, "1000 eV": 6.64}, "its_peak": {"eV": 92, "Å²": 20.1}, "BEB_rate_coefficient_for_Maxwellian_electrons_m³_per_s": {"kT = 2 eV": 3.7e-16, "kT = 3 eV": 3.1e-15, "kT = 5 eV": 2.1e-14, "kT = 10 eV": 1.2e-13}, "agreement": "Its first level, at 9.01 eV, is 1% above ωB97M-V's vertical ionisation energy without its spin–orbit shift. Its peak is 21% above that on Hartree–Fock's levels, and its rate at kT = 3 eV is 92% above theirs."}, "in_ωB97M-V": {"dipole_moment_D": 0.0, "mean_polarisability_Å³": 12.5}, "atoms_in_ωB97X-D3(BJ)_Å": "Mo 0.000 0.000 0.000; O -0.373 0.037 -2.108; C -0.105 -1.200 -2.175; O 0.216 -1.815 -1.115; H -0.152 -1.733 -3.142; O 0.080 2.051 0.611; C 1.272 2.128 0.189; O 1.805 1.102 -0.332; H 1.838 3.073 0.273; O -1.779 -0.797 0.886; C -1.168 -0.928 1.989; O 0.048 -0.579 2.060; H -1.688 -1.339 2.873", "run_times": ["ωB97X-D3(BJ) relaxations of a neutral species, with its vibrations, and its single points in four functionals and with spin–orbit coupling, and its ions at that structure, its Hartree–Fock orbitals and its dipole in small fields, in PySCF (13 atoms): 2,905 s on 8 vCPUs (AMD EPYC).", "ωB97X-D3(BJ) single points of a neutral and its cation, with the neutral's Hartree–Fock orbitals and G0W0 levels, in PySCF (13 atoms): 268 s on 8 vCPUs (Intel Xeon)."]}